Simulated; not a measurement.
{"formula": "NiSnO3", "space_group": "R-3", "property": "infrared spectrum", "method": {"name": "r²SCAN+U (U = 2.4 eV on Ni), from the harmonic vibrations at Γ and the Born charges, with those charges from Berry phases, and with the electronic permittivity in HSE06", "program": "dft", "known_error": "In our tests of r²SCAN on 200 measured infrared and Raman lines of 41 crystals, half of the frequencies were within 1.6% and nine in ten within 7%, soft ones worst, but no intensity was compared with a measurement; none of those tests was on a magnet."}, "notes": ["In our tests HSE06's electronic permittivity was 5% below the measured one in MnO, and 7 to 25% below PBEsol+U's in four oxides.", "By symmetry, the optical modes are 5Ag + 5Eg, seen in Raman spectra alone; and 4Au + 4Eu, seen in infrared spectra alone.", "Only a few kinds of bond are examined in naming a mode's motion, so it may also stretch others.", "The lines are at their harmonic, transverse frequencies. Stability away from Γ wasn't calculated. Intensities are areas, averaged over directions and for a mole of the formula as it's written. A relative one has the largest as 100, and is null where symmetry forbids the line. Brackets give the direction of the field that is absorbed. Only the main shares of the kinetic energy are given.", "The values leave out spin–orbit coupling.", "The remaining notes are on the crystal's structure and ground state.", "In our tests on oxides of divalent Mn or Ni, the gap in r²SCAN with a U was mostly too narrow, by up to 1.8 eV.", "r²SCAN+U can choose the wrong magnetic order, or give one to a crystal that really has none."], "caution": "Some of these results are doubtful; see the notes after them.", "values": {"infrared_active_lines": 8, "strongest_line_cm-1": 457, "its_intensity_km_per_mol": 847, "total_intensity_km_per_mol": 3084, "highest_polar_longitudinal_frequency_cm-1": 665, "lines": [{"frequency_cm-1": 150, "symmetry": "Ag", "relative_intensity": null, "raman_active": true, "kinetic_energy": "Sn 81%, Ni 16%"}, {"frequency_cm-1": 201, "symmetry": "Eu (⊥ c)", "relative_intensity": 0, "raman_active": false, "kinetic_energy": "Ni 63%, Sn 34%"}, {"frequency_cm-1": 214, "symmetry": "Ag", "relative_intensity": null, "raman_active": true, "kinetic_energy": "Ni 83%, Sn 15%"}, {"frequency_cm-1": 217, "symmetry": "Eg", "relative_intensity": null, "raman_active": true, "kinetic_energy": "Ni 69%, Sn 29%"}, {"frequency_cm-1": 264, "symmetry": "Eg", "relative_intensity": null, "raman_active": true, "kinetic_energy": "Sn 55%, Ni 25%, O 20%"}, {"frequency_cm-1": 273, "symmetry": "Au (∥ c)", "relative_intensity": 22, "raman_active": false, "kinetic_energy": "Ni 71%, O 18%", "motion": "stretches Ni–O"}, {"frequency_cm-1": 297, "symmetry": "Eg", "relative_intensity": null, "raman_active": true, "kinetic_energy": "O 84%"}, {"frequency_cm-1": 326, "symmetry": "Au (∥ c)", "relative_intensity": 35, "raman_active": false, "kinetic_energy": "O 70%, Sn 27%"}, {"frequency_cm-1": 347, "symmetry": "Eu (⊥ c)", "relative_intensity": 86, "raman_active": false, "kinetic_energy": "O 88%", "motion": "stretches Ni–O"}, {"frequency_cm-1": 393, "symmetry": "Ag", "relative_intensity": null, "raman_active": true, "kinetic_energy": "O 99%", "motion": "stretches Ni–O"}, {"frequency_cm-1": 436, "symmetry": "Eg", "relative_intensity": null, "raman_active": true, "kinetic_energy": "O 98%", "motion": "stretches Sn–O"}, {"frequency_cm-1": 457, "symmetry": "Eu (⊥ c)", "relative_intensity": 100, "raman_active": false, "kinetic_energy": "O 93%", "motion": "stretches Ni–O and Sn–O"}, {"frequency_cm-1": 486, "symmetry": "Au (∥ c)", "relative_intensity": 57, "raman_active": false, "kinetic_energy": "O 91%", "motion": "stretches Sn–O and Ni–O"}, {"frequency_cm-1": 545, "symmetry": "Ag", "relative_intensity": null, "raman_active": true, "kinetic_energy": "O 97%", "motion": "stretches Sn–O"}, {"frequency_cm-1": 545, "symmetry": "Eu (⊥ c)", "relative_intensity": 60, "raman_active": false, "kinetic_energy": "O 94%", "motion": "stretches Sn–O"}, {"frequency_cm-1": 606, "symmetry": "Au (∥ c)", "relative_intensity": 4, "raman_active": false, "kinetic_energy": "O 100%", "motion": "stretches Sn–O"}, {"frequency_cm-1": 619, "symmetry": "Eg", "relative_intensity": null, "raman_active": true, "kinetic_energy": "O 96%", "motion": "stretches Sn–O and Ni–O"}, {"frequency_cm-1": 636, "symmetry": "Ag", "relative_intensity": null, "raman_active": true, "kinetic_energy": "O 99%", "motion": "stretches Sn–O and Ni–O"}]}, "structure": {"cell": {"a": 5.257, "c": 13.988}, "sites": [["Ni", "6c", 0, 0, 0.147], ["Sn", "6c", 0, 0, 0.3536], ["O", "18f", 0.0026, 0.3015, 0.251]], "relaxed_in": "r²SCAN+U (U = 2.4 eV on Ni)", "starting_structure": "a calculated one from the Materials Project"}, "ground_state": {"method": "r²SCAN+U", "program": "dft", "energy_above_hull_meV_per_atom": 52, "magnetic_order": "antiferromagnetic"}, "notes_on_the_results": {"notes": ["The second strongest line, at 347 cm⁻¹, is 86% as strong as the strongest, so a small error could make them change places.", "The Born charges, as means over directions and each element's atoms, are 2.19 for Ni, 4.02 for Sn and −2.07 for O. A line's dipole needn't follow from the mean Born charges, since their principal values run from −2.45 to −1.51 for O.", "The remaining notes are on the crystal's structure and ground state.", "Another structure of this formula, one built by analogy with a form of PbNiO₃, in space group R3c, lies 30 meV per atom below the crystal."]}, "run_times": {"this_property": ["r²SCAN+U finite-difference Γ-point phonons with their ground state (20 atoms, 64 k-points, spin-polarised): 2.9 min on 16 vCPUs (AMD EPYC).", "r²SCAN+U single point with Berry-phase polarisation, 11 runs (20 atoms, 6×6×6 k-mesh, spin-polarised): 15 to 71 s each on 16 vCPUs (AMD EPYC), summing to 9.5 min.", "HSE06 single point (20 atoms, 25 k-points, spin-polarised): 27 s on 16 vCPUs (AMD EPYC).", "HSE06 DFPT permittivity and Born charges with their ground state (20 atoms, 25 k-points, further k-points of its own for the field's response, spin-polarised): 2.5 min on 32 vCPUs (AMD EPYC).", "Together these used 4.8 vCPU-hours."]}}